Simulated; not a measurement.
{"formula": "Cu3POSe3", "space_group": "Cm", "property": "point defect", "of": {"defect": "Cr on Cu's site", "site": ["Cu", "4b", 0.1694, 0.282, 0.5932]}, "method": {"name": "DD-RSH-CAM supercell at one k-point, with the atoms held where r²SCAN left them after a search in PBEsol, and corrected for its size", "program": "Our DFT code for the hybrid's energies, with VASP 6.6.1 for the search and the defect's orbitals, our DFT code for the band gap and the permittivities, our DFT code for the step to the valence-band top, and pydefect 0.10.1 for the correction", "known_error": "Only four levels of V to Ni in semiconductors were checked, which were 0.5 eV from measured ones on average and up to 1.2. Any check of this hybrid's levels against measurement, here or in the notes, used r²SCAN's step from the supercell's highest filled level to the valence-band top. None was repeated with the hybrid's own step, which is used here. That step is calculated in our DFT code. Those checks against measurement, and any on this hybrid's levels in the notes, took its energies from VASP, and weren't repeated with our DFT code's, which are used here."}, "notes": ["Only the nearest neighbours are listed, so longer bonds may be left out.", "The remaining notes are on the crystal's structure and ground state.", "r²SCAN binds monovalent Cu in oxides too weakly against divalent Cu and the metal, by about 0.1 eV for each Cu atom in our test against measurement. So it makes Cu₂O unstable against CuO and Cu, though the real one is stable.", "r²SCAN puts Cu's and Ag's filled d levels too high, so such a compound's gap is typically 0.6 to 1.1 eV too narrow, and can close."], "caution": "Some of these results are doubtful; see the notes after them.", "values": {"host_band_gap_eV": 1.72, "stable_charges": [1, 0], "transition_levels": [{"charges": "+1/0", "above_valence_band_eV": 1.12, "below_conduction_band_eV": 0.6}]}, "structure": {"cell": {"a": 8.215, "b": 7.454, "c": 6.353, "beta": 129.07}, "sites": [["Cu", "2a", 0, 0, 0], ["Cu", "4b", 0.1694, 0.282, 0.5932], ["P", "2a", 0.6441, 0, 0.1264], ["O", "2a", 0.5835, 0, 0.31], ["Se", "2a", 0.9981, 0, 0.364], ["Se", "4b", 0.0346, 0.264, 0.8372]], "relaxed_in": "r²SCAN", "starting_structure": "a calculated one from the Open Quantum Materials Database"}, "ground_state": {"method": "r²SCAN", "program": "our DFT code", "energy_above_hull_meV_per_atom": 122, "magnetic_order": "none"}, "notes_on_the_results": {"notes": ["Charges from +3 to −3 were calculated, in a supercell of 48 atoms whose images lie 9.9 Å apart. There, at one mean-value k-point, away from Γ, VASP relaxed 43 defect structures with PBEsol, and then, with r²SCAN, the best at each charge that the defect held. A relaxation stops, often at its first step in the second functional, once it is predicted to gain under 4 meV more in the first or 8 meV in the second, and that gain is counted. One that runs out of steps may have up to 50 meV left. The size correction (after Kumagai and Oba) uses a static permittivity of 9.6 to 15.2 by axis. Of two sites it is on the one that is lowest at a charge of +3, by 0.40 eV in PBEsol. Its other charges were started only there, and on another site its levels may differ.", "VASP then ran DD-RSH-CAM on six of the defect's structures and on the perfect cell, with the atoms held. Those are the states that were stable in r²SCAN or might become so, with any other spin that lay lowest in PBEsol but that neither of the two could hold, and the hybrid hasn't tested any other charge. The valence-band top is the perfect cell's highest level, moved by DD-RSH-CAM's own step from its k-point to the true top, and the gap of 1.7 eV is DD-RSH-CAM's by our DFT code. The step from the perfect cell's highest filled level to the valence-band top is 0.47 eV, by two DD-RSH-CAM runs in our DFT code on r²SCAN's structures: the perfect supercell at its one k-point, and the crystal's own cell on a k-mesh. Having only one k-point shifts that level, usually downwards through the exact exchange, and counting the step from it cancels that error. DD-RSH-CAM's share of exact exchange falls from 100% at short range to 11% at long range, which is the inverse of the crystal's electronic permittivity, and is half way between at 0.4 Å. In our tests DD-RSH-CAM gives Cu₂O its measured gap, but makes those of CuCl, CuBr and CuI 0.5 to 0.8 eV too wide. Our DFT code then ran each of VASP's DD-RSH-CAM supercells again, with its own PAW files, starting from VASP's spins, and sought no other spin. The hybrid's energies and forces, the potentials for its size corrections and the perfect cell's levels are all our DFT code's. VASP's runs give only the shapes and heights of the defect's orbitals, which decide whether a state counts, and the atoms' shares of the spin.", "As the Fermi level rises through the gap, the defect's charge goes from +1 to 0. (+1/0) lies 1.12 eV above the valence-band top and 0.60 eV below the conduction-band bottom. No negative state was found to be stable in the gap (though the crossing (0/−1) lies only 0.13 eV inside the conduction band).", "Counting from the valence-band top, the study from r²SCAN's energies, in HSE06's gap of 1.3 eV, has (+1/0) at 0.61 eV. That puts (+1/0) 0.66 eV below HSE06's conduction-band bottom.", "At a charge of +1, with four unpaired electrons and 97% of the atoms' spin on one Cr, it has 1 O at 1.97 Å and 3 Se at 2.48 to 2.70 Å, where Cu had 1 O at 2.19 Å and 3 Se at 2.38 to 2.44 Å, and lies 0.6 Å off the site. At a charge of 0, with five unpaired electrons and 92% of the atoms' spin on one Cr, it has 1 O at 2.03 Å and 3 Se at 2.51 to 2.72 Å, where Cu had 1 O at 2.19 Å and 3 Se at 2.38 to 2.44 Å, and lies 0.5 Å off the site.", "In DD-RSH-CAM some of the charge is in a band at a charge of +3, so that state is left out.", "At a charge of −1, DD-RSH-CAM leaves a force of 0.8 eV/Å, net of any in the perfect cell, on an atom of a localised state that misses being stable by 0.13 eV, so that state might gain up to some tenths of an eV by relaxing.", "At a charge of −3 at least one starting structure didn't settle, or rearranged the whole cell, and is left out. Where Cr has a partly filled d or f shell, its levels are less sure, since its structures and spins come from semilocal functionals, and a hybrid too can misplace such a shell."]}, "run_times": {"this_property": ["Our DFT code, r²SCAN DFPT permittivity and Born charges with their ground state (8 atoms, 252 k-points, further k-points of its own for the field's response): 2.2 min on 16 vCPUs (AMD EPYC).", "Our DFT code, RPA@r²SCAN dielectric matrix at one q-point with its ground state (8 atoms, 4 k-points, 630 empty bands, 150 eV screening cutoff): 24 s on 16 vCPUs (AMD EPYC).", "Our DFT code, DD-RSH-CAM single point (8 atoms, 5×5×5 k-mesh): 95 s on 16 vCPUs (AMD EPYC).", "Our DFT code, DD-RSH-CAM's screened stand-in single point with band energies (8 atoms, 5×5×5 k-mesh, bands at 2 k-points): 2.1 min on 16 vCPUs (AMD EPYC).", "Our DFT code, r²SCAN single point (8 atoms, 60 k-points): 7 s on 4 vCPUs (Intel Xeon 6975P-C).", "Our DFT code, HSE06 single point with band energies (8 atoms, 5×5×5 k-mesh, bands at 2 k-points): 2.2 min on 16 vCPUs (AMD EPYC).", "Our DFT code, r²SCAN single point with band energies (8 atoms, 128 k-points, bands at 4 k-points): 18 s on 4 vCPUs (Intel Xeon 6975P-C).", "Our DFT code, r²SCAN DFPT Γ-point phonons, permittivity and Born charges with their ground state (8 atoms, 252 k-points, further k-points of its own for the field's response): 2.5 min on 16 vCPUs (AMD EPYC).", "pydefect, finite-size charge corrections, 57 runs: 2 to 4 s each on 4 vCPUs (AMD EPYC), summing to 2.4 min.", "Our DFT code, DD-RSH-CAM single point of the perfect supercell for the step to the valence-band top (48 atoms, 1 k-point): 27 s on 16 vCPUs (Intel Xeon).", "Our DFT code, DD-RSH-CAM single point with band edges for the step to the valence-band top (8 atoms, 150 k-points): 52 s on 16 vCPUs (Intel Xeon).", "Our DFT code, DD-RSH-CAM single point of a supercell, 7 runs (48 atoms, 1 k-point): from 2.2 min to 11 min (spin-polarised) on 4 vCPUs (Intel Xeon), summing to 52 min.", "Its runs, timed or not, include those on the perfect crystal, and the semilocal search for the defect's structures."]}}